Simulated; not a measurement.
{"formula": "CaFe2Ge3", "space_group": "Cmcm", "property": "plasma frequency and Fermi velocity", "method": {"name": "r²SCAN", "program": "The DFT code and BoltzTraP2 26.3.1", "known_error": "In our tests on 28 metals, its plasma frequencies missed the measured ones by 13% in the median and were mostly too high, most of all in the magnets Fe and FeSn, at 1.7 and 2.6 times the measured."}, "notes": ["BoltzTraP2 interpolated the bands from 8424 irreducible k-points. The sums over the Fermi surface are at 300 K, without spin–orbit coupling. The plasma frequency is Drude's, unscreened. All electrons are taken to have one mean free path λ, which isn't calculated. Correlations that make electrons heavier are left out.", "These are the figures of the magnetic order that is given, and can change much with that order.", "The remaining notes are on the crystal's structure and ground state.", "r²SCAN puts the magnetic metals Cr, Fe and Co too low in energy beside many of their compounds, so one that has been made can seem unstable, most of all where that element is among its competing phases.", "r²SCAN can give a metal moments that are too large, or that the real one lacks, and can choose the wrong order."], "caution": "Some of these results are doubtful; see the notes after them.", "structure": {"cell": {"a": 10.09, "b": 7.588, "c": 5.262}, "sites": [["Ca", "4c", 0, 0.1638, 0.25], ["Fe", "8e", 0.3013, 0, 0], ["Ge", "4c", 0, 0.5645, 0.25], ["Ge", "8g", 0.178, 0.7943, 0.25]], "relaxed_in": "r²SCAN", "starting_structure": "a calculated one from the Alexandria database"}, "values": {"plasma_frequency_eV": 1.08, "rms_fermi_velocity_1e5_m_per_s": 2.25, "resistivity_times_mean_free_path_1e-16_ohm_m2": 104, "lowest_plasma_frequency_eV": 0.97, "highest_plasma_frequency_eV": 1.18, "resistivity_times_mean_free_path_along_best_axis_1e-16_ohm_m2": 93.3, "resistivity_times_mean_free_path_along_worst_axis_1e-16_ohm_m2": 112}, "ground_state": {"method": "r²SCAN", "program": "dft", "energy_above_hull_meV_per_atom": 167, "magnetic_order": "antiferromagnetic"}, "notes_on_the_results": {"notes": ["The plasma frequency is 1.18 eV along a, 1.08 along b and 0.97 along c, with a root mean square of 1.08. On their own k-mesh, these sums have 0.15 states per eV and atom at the Fermi level.", "The resistivity times λ is 93.3 × 10⁻¹⁶ Ω m² along a, 109 along b and 112 along c, with a harmonic mean of 104.", "In this method it has few carriers, whose number rests on a slight overlap of the bands, so these figures are only rough."]}, "run_times": {"this_property": ["r²SCAN single point with band energies, 25 runs (12 atoms, 480 k-points, spin-polarised): from 60 s (bands at 75 k-points) to 6.6 min (bands at 766 k-points) on 16 vCPUs (Intel Xeon), summing to 87 min.", "BoltzTraP2, band interpolation and Boltzmann transport, 5 runs (12 atoms, 8 bands): from 3 s (75 irreducible k-points) to 55 s (2,975 irreducible k-points) on 4 vCPUs (AMD EPYC), summing to 76 s.", "BoltzTraP2, band interpolation and Boltzmann transport (12 atoms, 8 bands, 8,424 irreducible k-points): 3.5 min on 32 vCPUs (AMD EPYC).", "Together these used 25 vCPU-hours."]}}